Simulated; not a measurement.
{"what": "The least recoil energy that knocks Ir off a surface, as in sputtering and in the ion step of plasma atomic layer etching", "surface": "Ir(111), with a quarter layer of O in fcc hollows (2×2)", "kick": "It's given to the Ir atom, along the outward normal.", "series": "Other records change the material, its ending, the modifier, its coverage, the kicked atoms or the angle.", "method": "Born–Oppenheimer molecular dynamics in plane-wave PAW DFT, with r²SCAN in VASP, a cutoff of 400 eV and no dipole correction. It has a shifted 2×2 mesh, Gaussian smearing of 0.2 eV, whose free energy it follows, and the PAW files Ir and O.", "search": "The kicked atoms are given one common velocity, and the rest start still, at 0 K. Velocity Verlet moves them on VASP's forces, with no thermostat and a time step that keeps each move under about 0.1 Å. As bonds stretch, the electrons are solved again from spin-polarised starts, and a lower state is taken. A trial near the threshold then goes back to about where that state became the lower. The energy that it still gains is added to the outward motion of the kicked atoms and their ligands. A trial ends once the leading atom has turned back, or has come clear, with whatever it carries, by 2.5 Å more than the covalent radii's sum and at least 4 Å, or by 0.8 Å less once it's over the whole slab and pulled by under 0.2 eV/Å. One that does neither in 1.6 ps or 700 steps, or that nears the slab's next image, counts as not leaving. One that is clear counts as leaving if it has energy to spare. That is its kinetic energy along the normal, less the binding that remains and the numerical drift of the total energy, of which a hot molecule, or one with atoms that weren't kicked, is charged only its rise's share. The binding comes from the slab and the fragment calculated apart, each neutral and as it stands. Kicks are tried until one that takes it off and one that doesn't lie within 6%. That assumes that a stronger kick never does less, which can fail where the atom runs into others or can take them with it. Where that seemed likely, a weaker kick was tried too.", "limits": "This is one site and one direction, and counts only the first flight. What leaves is taken to be neutral, and the electrons stay in their lowest state that was found. Their total spin is free to change, which a real flight may be too quick for, and would then cost more. There are no vibrations, which would spread the threshold, and no spin–orbit coupling, which would lower it for a heavy open-shell atom. It isn't the ion energy at which sputtering begins, since an ion passes on only part of its energy, and that has to be turned outwards.", "check_against_measurements": "Three thresholds in r²SCAN were checked against electron-beam damage. A threshold's largest part is the energy to free an atom, which was checked by 24 elements' cohesive energies, without zero-point or spin–orbit terms. In r²SCAN those are a mean of 0.36 eV (6%) off, and the differences between elements 0.51 eV (25%), of which 94% have the right sign. The three thresholds meet the marks that were set beforehand, but those differences miss theirs, of 20%, so a comparison between elemental solids is rough. Ir's own cohesive energy is 7.11 eV, 2.4% over the measured one (Kittel, 2005). Its bonds to other elements weren't checked.", "slab": "Ir₆₄O₄, over 102 Å². The slab was cut from the bulk crystal, with 4 atomic layers. The lowest 2 are held at the bulk's places. Its lattice is r²SCAN+rVV10's, from our DFT code. Its free atoms were relaxed in r²SCAN in VASP, to a largest force of 0.03 eV/Å.", "threshold_in_r²SCAN": {"eV": 9.35, "between_eV": [9.101, 9.602], "found": "as the middle of those two kicks, to within 2.7%", "the_Ir_leaves_just_above_it_as": "Ir", "ratio_to_the_frozen_removal_energy": 1.04}, "the_kicked_atoms": {"about": "In r²SCAN, before the kick. Bonds are judged by distance, up to 1.25 times the covalent radii's sum, but none is counted between a compound's cations, and only one for an H on a non-metal. Bader's charges scatter by about 0.1 e between like atoms.", "kicked_mass_Da": 192.2, "depth_of_the_Ir_under_the_highest_atom_Å": 1.22, "bonds_to_the_rest_Å": {"Ir–Ir": [2.6, 2.6, 2.7, 2.71, 2.71, 2.77, 2.77, 2.82, 2.82], "Ir–O": [2.04]}, "in_the_way": "Going straight, a kicked Ir would pass 1.63 Å from O 65. They're 2.04 Å apart at rest, and their covalent radii sum to 2.07. So it probably has to squeeze past, and the threshold may not be a measure of its bonds alone.", "Bader_charges_e": {"the_kicked_Ir": 0.21, "mean_of_the_atoms_that_hold_it": {"Ir": 0.09, "O": -0.78}}}, "frozen_removal_energy": {"about": "The energy to take the kicked atoms far away with every atom frozen, theirs and the slab's, as single points on the r²SCAN structure. The slab and the free atoms are each neutral, and each the lowest that a few starting spins led to. The other methods start from r²SCAN's electronic states, and only rVV10 has long-range dispersion. Nothing relaxes, so it's more than a desorption energy.", "eV": {"r²SCAN": 8.98, "r²SCAN+rVV10": 9.44, "PBEsol": 10.45, "RPBE": 7.93}, "the_methods": "agree that it costs energy", "spread_eV": 2.52, "spread_%_of_r²SCAN's": 28.0, "moments_in_r²SCAN_μB": {"free Ir": 3, "the slab that is left": 0.01}}, "trials_in_r²SCAN": [{"kick_eV": 7.736, "outcome": "the Ir turned back", "after_fs": 230, "steps_calculated": 80, "highest_rise_Å": 2.77, "gained_by_changes_of_spin_state_eV": 0.01, "drift_of_the_total_energy_%_of_the_kick": -0.3}, {"kick_eV": 8.627, "outcome": "the Ir turned back", "after_fs": 317, "steps_calculated": 107, "highest_rise_Å": 3.27, "gained_by_changes_of_spin_state_eV": 0.03, "drift_of_the_total_energy_%_of_the_kick": -0.4}, {"kick_eV": 9.101, "outcome": "the Ir turned back", "after_fs": 473, "steps_calculated": 159, "highest_rise_Å": 3.78, "gained_by_changes_of_spin_state_eV": 0.06, "drift_of_the_total_energy_%_of_the_kick": -1.3}, {"kick_eV": 9.602, "outcome": "Ir leaves", "after_fs": 329, "steps_calculated": 111, "highest_rise_Å": 4.3, "kinetic_energy_along_the_normal_eV": 0.22, "binding_that_remains_eV": 0.19, "spare_eV": 0.08, "drift_of_the_total_energy_%_of_the_kick": -0.5}, {"kick_eV": 10.13, "outcome": "Ir leaves", "after_fs": 284, "steps_calculated": 97, "highest_rise_Å": 4.4, "kinetic_energy_along_the_normal_eV": 0.54, "binding_that_remains_eV": 0.14, "spare_eV": 0.41, "gained_by_changes_of_spin_state_eV": 0.03, "drift_of_the_total_energy_%_of_the_kick": -0.2}, {"kick_eV": 10.69, "outcome": "IrO leaves", "after_fs": 256, "steps_calculated": 94, "highest_rise_Å": 4.2, "kinetic_energy_along_the_normal_eV": 0.72, "binding_that_remains_eV": 0.14, "spare_eV": 0.55, "gained_by_changes_of_spin_state_eV": 0.01, "drift_of_the_total_energy_%_of_the_kick": 0.4}, {"kick_eV": 12.87, "outcome": "IrO leaves", "after_fs": 212, "steps_calculated": 79, "highest_rise_Å": 4.85, "kinetic_energy_along_the_normal_eV": 3.01, "binding_that_remains_eV": 0.1, "spare_eV": 2.89, "gained_by_changes_of_spin_state_eV": 0.04, "drift_of_the_total_energy_%_of_the_kick": 0.1}], "the_slowest_flight_that_left": {"about": "In r²SCAN, after the kick of 9.602 eV. The rise, the kinetic energy and the pull are along the normal, for the centre of mass of the kicked atoms with any ligands that hung on them, less any that have broken away. Their moment is that within the PAW spheres, which hold only part of it.", "columns": ["fs", "rise_Å", "kinetic_energy_eV", "the_cell's_potential_energy_eV", "pull_back_eV_per_Å", "moment_μB"], "rows": [[16.97, 0.52, 8.52, 0.88, 3.18, 0.0], [34.97, 1.02, 7.1, 2.18, 2.67, 0.0], [55.97, 1.55, 5.64, 3.71, 2.97, 1.51], [76.97, 2.01, 4.17, 4.72, 3.26, 1.04], [103.97, 2.51, 2.69, 6.64, 2.92, 1.51], [139.97, 3.01, 1.3, 8.0, 2.22, 2.64], [193.97, 3.51, 0.6, 8.66, 0.89, 2.62], [271.96, 4.01, 0.3, 8.67, 0.35, 2.52]], "hardest_pull_eV_per_Å": 3.26, "at_a_rise_of_Å": 1.95, "as_Ir_comes_clear": {"angle_from_the_normal_deg": 13, "kinetic_energy_of_its_sideways_motion_eV": 0.01, "kinetic_energy_of_the_slab_eV": 0.53, "largest_move_of_an_atom_of_the_slab_Å": 0.26}}, "least_energy_of_a_particle_that_could_give_the_kick": {"about": "By the kinematics of one elastic head-on collision, from the r²SCAN threshold. They hold only for one direct hit from behind the atom, as by an electron that has crossed a thin foil, and aren't thresholds for a plasma's ions.", "an_ion_eV": {"He": 117.0, "Ne": 27.2, "Ar": 16.4, "Kr": 11.1, "Xe": 9.7}, "an_electron_keV": 537.0}, "tests_of_the_method": {"The frozen removal energy in r²SCAN on a shifted 3×3 mesh": {"eV": 8.93, "difference_eV": -0.05, "difference_%": -0.6}}, "structure": {"about": "In Å, with atoms counted from 0.", "cell": [[10.844, 0.0, 0.0], [-5.422, 9.391, 0.0], [0.0, 0.0, 21.8]], "symbols": ["Ir", "Ir", "Ir", "Ir", "Ir", "Ir", "Ir", "Ir", "Ir", "Ir", "Ir", "Ir", "Ir", "Ir", "Ir", "Ir", "Ir", "Ir", "Ir", "Ir", "Ir", "Ir", "Ir", "Ir", "Ir", "Ir", "Ir", "Ir", "Ir", "Ir", "Ir", "Ir", "Ir", "Ir", "Ir", "Ir", "Ir", "Ir", "Ir", "Ir", "Ir", "Ir", "Ir", "Ir", "Ir", "Ir", "Ir", "Ir", "Ir", "Ir", "Ir", "Ir", "Ir", "Ir", "Ir", "Ir", "Ir", "Ir", "Ir", "Ir", "Ir", "Ir", "Ir", "Ir", "O", "O", "O", "O"], "positions": [[-4.066, 8.608, 2.0], [0.0, 1.565, 2.0], [-1.356, 3.913, 2.0], [-2.711, 6.261, 2.0], [-1.356, 8.608, 2.0], [2.711, 1.565, 2.0], [1.356, 3.913, 2.0], [0.0, 6.261, 2.0], [1.356, 8.608, 2.0], [5.422, 1.565, 2.0], [4.066, 3.913, 2.0], [2.711, 6.261, 2.0], [4.066, 8.608, 2.0], [8.133, 1.565, 2.0], [6.777, 3.913, 2.0], [5.422, 6.261, 2.0], [-2.711, 7.826, 4.214], [1.356, 0.783, 4.214], [0.0, 3.13, 4.214], [-1.356, 5.478, 4.214], [0.0, 7.826, 4.214], [4.066, 0.783, 4.214], [2.711, 3.13, 4.214], [1.356, 5.478, 4.214], [2.711, 7.826, 4.214], [6.777, 0.783, 4.214], [5.422, 3.13, 4.214], [4.066, 5.478, 4.214], [5.422, 7.826, 4.214], [9.488, 0.783, 4.214], [8.133, 3.13, 4.214], [6.777, 5.478, 4.214], [-1.35, 7.04, 6.419], [-2.708, 9.386, 6.404], [1.361, 2.344, 6.419], [0.003, 4.69, 6.404], [1.362, 7.043, 6.404], [0.009, 9.386, 6.399], [4.073, 2.347, 6.404], [2.72, 4.69, 6.399], [4.072, 7.04, 6.419], [2.714, 9.386, 6.404], [6.783, 2.344, 6.419], [5.425, 4.69, 6.404], [-4.06, 7.043, 6.404], [-5.412, 9.386, 6.399], [-1.349, 2.348, 6.404], [-2.702, 4.69, 6.399], [-0.057, 6.293, 8.668], [-1.355, 8.545, 8.664], [2.654, 1.598, 8.668], [1.356, 3.849, 8.664], [2.766, 6.291, 8.664], [1.357, 8.607, 8.594], [5.477, 1.596, 8.664], [4.068, 3.912, 8.594], [5.365, 6.294, 8.668], [4.067, 8.545, 8.664], [8.075, 1.598, 8.668], [6.778, 3.849, 8.664], [-2.656, 6.291, 8.664], [-4.065, 8.607, 8.594], [0.055, 1.596, 8.664], [-1.354, 3.912, 8.594], [1.356, 5.478, 9.887], [4.066, 0.782, 9.887], [6.777, 5.478, 9.887], [9.488, 0.783, 9.887]], "held_atoms": [0, 1, 2, 3, 4, 5, 6, 7, 8, 9, 10, 11, 12, 13, 14, 15, 16, 17, 18, 19, 20, 21, 22, 23, 24, 25, 26, 27, 28, 29, 30, 31], "kicked_atoms": [49], "direction_of_the_kick": [0, 0, 1], "moves_of_over_0.2_Å_by_the_end_of_the_trial_at_9.602_eV": {"Ir 48": [0.05, -0.12, -0.18], "Ir 49": [0.09, -0.41, 4.3], "Ir 60": [-0.07, -0.13, -0.17], "O 65": [0.0, -0.07, -0.25]}}, "run_times": ["r²SCAN relaxation in VASP (68 atoms): 2,366 s on 32 vCPUs (Intel Xeon).", "single point in VASP (r²SCAN), 8 runs (66 to 68 atoms): 450 to 1,402 s each on 32 vCPUs (AMD EPYC, Intel Xeon).", "single points of a free atom or molecule in VASP, in several spin states (r²SCAN), 3 runs (1 to 2 atoms): 237 to 1,079 s each on 16 vCPUs (AMD EPYC).", "a leg of a r²SCAN trajectory in VASP, 31 runs (68 atoms): 2,563 to 11,129 s each on 32 vCPUs (AMD EPYC, Intel Xeon).", "single points in VASP (r²SCAN, r²SCAN+rVV10, PBEsol, RPBE), 2 runs (67 to 68 atoms): 634 to 650 s each on 32 vCPUs (AMD EPYC).", "single points of a free atom or molecule in VASP, in several spin states (r²SCAN, r²SCAN+rVV10, PBEsol, RPBE) (1 atoms): 1,792 s on 16 vCPUs (AMD EPYC).", "r²SCAN single point in VASP, with Bader's charges by critic2 (68 atoms): 581 s on 32 vCPUs (AMD EPYC)."]}